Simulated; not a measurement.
{"formula": "Ba5Mo2O10", "space_group": "Cc", "property": "infrared spectrum", "method": {"name": "r²SCAN+U (U = 2.7 eV on Mo), from the harmonic vibrations at Γ and the Born charges, with those charges from Berry phases, and with the electronic permittivity in PBEsol+U (U = 4.38 eV on Mo)", "program": "dft", "known_error": "In our tests of r²SCAN on 200 measured infrared and Raman lines of 41 crystals, half of the frequencies were within 1.6% and nine in ten within 7%, soft ones worst, but no intensity was compared with a measurement; none of those tests was on a magnet."}, "notes": ["By symmetry, the optical modes are 49A′ + 50A″, seen in both Raman and infrared spectra.", "Only a few kinds of bond are examined in naming a mode's motion, so it may also stretch others.", "The lines are at their harmonic, transverse frequencies. Stability away from Γ wasn't calculated. Intensities are areas, averaged over directions and for a mole of the formula as it's written. A relative one has the largest as 100. Brackets give the direction of the field that is absorbed. Only the main shares of the kinetic energy are given.", "The remaining notes are on the crystal's structure and ground state.", "The gap in r²SCAN+U may be too narrow, but a U on Mo or W can also open a gap in a crystal that is really a metal.", "r²SCAN+U can choose the wrong magnetic order, or give one to a crystal that really has none.", "A U can give moments to a compound with one d electron that really has none, as it does the metal SrVO₃, and VO₂, whose ions really pair."], "caution": "Some of these results are doubtful; see the notes after them.", "structure": {"cell": {"a": 6.073, "b": 10.513, "c": 17.877, "beta": 90.46}, "sites": [["Ba", "4a", 0, 0, 0], ["Ba", "4a", 0.0042, -0.0027, 0.2283], ["Ba", "4a", 0.0137, 0.3365, 0.1156], ["Ba", "4a", 0.0079, 0.3164, 0.8825], ["Ba", "4a", 0.0249, 0.3458, 0.3451], ["Mo", "4a", 0.0117, 0.333, 0.5349], ["Mo", "4a", 0.4984, 0.1658, 0.1919], ["O", "4a", 0.2181, 0.4185, 0.6145], ["O", "4a", 0.2468, 0.2428, 0.4948], ["O", "4a", 0.234, 0.2732, 0.7454], ["O", "4a", 0.2493, 0.231, 0.2424], ["O", "4a", 0.2805, 0.098, 0.1085], ["O", "4a", 0.3033, 0.2594, 0.9726], ["O", "4a", 0.431, 0.4283, 0.364], ["O", "4a", 0.4908, 0.3153, 0.1175], ["O", "4a", 0.461, 0.0068, 0.2458], ["O", "4a", 0.4877, 0.0174, 0.9799]], "relaxed_in": "r²SCAN+U (U = 2.7 eV on Mo)", "starting_structure": "a guess, made by putting other elements into another crystal's structure, and relaxing or resizing it with learned potentials"}, "values": {"infrared_active_lines": 99, "strongest_line_cm-1": 521, "its_intensity_km_per_mol": 1303, "total_intensity_km_per_mol": 15715, "highest_polar_longitudinal_frequency_cm-1": 777, "lines": [{"frequency_cm-1": 34, "symmetry": "A′ (⊥ b)", "relative_intensity": 0, "raman_active": true, "kinetic_energy": "Ba 61%, O 22%, Mo 17%"}, {"frequency_cm-1": 37, "symmetry": "A″ (∥ b)", "relative_intensity": 0, "raman_active": true, "kinetic_energy": "Ba 67%, O 17%, Mo 16%"}, {"frequency_cm-1": 43, "symmetry": "A″ (∥ b)", "relative_intensity": 0, "raman_active": true, "kinetic_energy": "Ba 71%, Mo 18%"}, {"frequency_cm-1": 44, "symmetry": "A′ (⊥ b)", "relative_intensity": 0, "raman_active": true, "kinetic_energy": "Ba 66%, O 19%"}, {"frequency_cm-1": 56, "symmetry": "A″ (∥ b)", "relative_intensity": 0, "raman_active": true, "kinetic_energy": "O 93%", "motion": "turns Mo₂O₉ groups"}, {"frequency_cm-1": 57, "symmetry": "A′ (⊥ b)", "relative_intensity": 0, "raman_active": true, "kinetic_energy": "O 84%", "motion": "turns Mo₂O₉ groups"}, {"frequency_cm-1": 60, "symmetry": "A″ (∥ b)", "relative_intensity": 0, "raman_active": true, "kinetic_energy": "Ba 83%"}, {"frequency_cm-1": 65, "symmetry": "A′ (⊥ b)", "relative_intensity": 5, "raman_active": true, "kinetic_energy": "Ba 84%"}, {"frequency_cm-1": 66, "symmetry": "A″ (∥ b)", "relative_intensity": 5, "raman_active": true, "kinetic_energy": "Ba 70%, O 21%"}, {"frequency_cm-1": 76, "symmetry": "A′ (⊥ b)", "relative_intensity": 0, "raman_active": true, "kinetic_energy": "Ba 67%, Mo 18%"}, {"frequency_cm-1": 77, "symmetry": "A″ (∥ b)", "relative_intensity": 2, "raman_active": true, "kinetic_energy": "Ba 71%"}, {"frequency_cm-1": 78, "symmetry": "A′ (⊥ b)", "relative_intensity": 1, "raman_active": true, "kinetic_energy": "Ba 71%, O 23%"}, {"frequency_cm-1": 83, "symmetry": "A″ (∥ b)", "relative_intensity": 0, "raman_active": true, "kinetic_energy": "Ba 72%, O 20%"}, {"frequency_cm-1": 85, "symmetry": "A′ (⊥ b)", "relative_intensity": 0, "raman_active": true, "kinetic_energy": "Ba 77%"}, {"frequency_cm-1": 88, "symmetry": "A″ (∥ b)", "relative_intensity": 2, "raman_active": true, "kinetic_energy": "Ba 84%"}, {"frequency_cm-1": 93, "symmetry": "A″ (∥ b)", "relative_intensity": 11, "raman_active": true, "kinetic_energy": "Ba 85%"}, {"frequency_cm-1": 93, "symmetry": "A′ (⊥ b)", "relative_intensity": 8, "raman_active": true, "kinetic_energy": "Ba 84%"}, {"frequency_cm-1": 94, "symmetry": "A′ (⊥ b)", "relative_intensity": 7, "raman_active": true, "kinetic_energy": "Ba 76%, O 17%"}, {"frequency_cm-1": 95, "symmetry": "A″ (∥ b)", "relative_intensity": 0, "raman_active": true, "kinetic_energy": "Ba 88%"}, {"frequency_cm-1": 96, "symmetry": "A′ (⊥ b)", "relative_intensity": 3, "raman_active": true, "kinetic_energy": "Ba 92%"}, {"frequency_cm-1": 99, "symmetry": "A′ (⊥ b)", "relative_intensity": 0, "raman_active": true, "kinetic_energy": "Ba 66%, O 23%"}, {"frequency_cm-1": 99, "symmetry": "A″ (∥ b)", "relative_intensity": 0, "raman_active": true, "kinetic_energy": "Ba 60%, O 34%"}, {"frequency_cm-1": 101, "symmetry": "A″ (∥ b)", "relative_intensity": 9, "raman_active": true, "kinetic_energy": "Ba 57%, O 32%"}, {"frequency_cm-1": 101, "symmetry": "A′ (⊥ b)", "relative_intensity": 2, "raman_active": true, "kinetic_energy": "Ba 55%, O 31%"}, {"frequency_cm-1": 107, "symmetry": "A″ (∥ b)", "relative_intensity": 2, "raman_active": true, "kinetic_energy": "Ba 82%, O 15%"}, {"frequency_cm-1": 109, "symmetry": "A′ (⊥ b)", "relative_intensity": 13, "raman_active": true, "kinetic_energy": "Ba 81%"}, {"frequency_cm-1": 112, "symmetry": "A″ (∥ b)", "relative_intensity": 5, "raman_active": true, "kinetic_energy": "Ba 75%, O 21%"}, {"frequency_cm-1": 113, "symmetry": "A′ (⊥ b)", "relative_intensity": 6, "raman_active": true, "kinetic_energy": "O 54%, Ba 36%"}, {"frequency_cm-1": 116, "symmetry": "A″ (∥ b)", "relative_intensity": 15, "raman_active": true, "kinetic_energy": "Ba 58%, O 31%"}, {"frequency_cm-1": 117, "symmetry": "A′ (⊥ b)", "relative_intensity": 0, "raman_active": true, "kinetic_energy": "Ba 66%, O 22%"}, {"frequency_cm-1": 118, "symmetry": "A″ (∥ b)", "relative_intensity": 2, "raman_active": true, "kinetic_energy": "Ba 74%, O 16%"}, {"frequency_cm-1": 119, "symmetry": "A″ (∥ b)", "relative_intensity": 18, "raman_active": true, "kinetic_energy": "Ba 48%, O 34%, Mo 18%"}, {"frequency_cm-1": 120, "symmetry": "A′ (⊥ b)", "relative_intensity": 7, "raman_active": true, "kinetic_energy": "Ba 57%, O 30%"}, {"frequency_cm-1": 121, "symmetry": "A″ (∥ b)", "relative_intensity": 0, "raman_active": true, "kinetic_energy": "Ba 83%"}, {"frequency_cm-1": 126, "symmetry": "A″ (∥ b)", "relative_intensity": 3, "raman_active": true, "kinetic_energy": "Ba 61%, O 32%"}, {"frequency_cm-1": 127, "symmetry": "A′ (⊥ b)", "relative_intensity": 0, "raman_active": true, "kinetic_energy": "Ba 85%"}, {"frequency_cm-1": 130, "symmetry": "A′ (⊥ b)", "relative_intensity": 22, "raman_active": true, "kinetic_energy": "Ba 61%, O 31%"}, {"frequency_cm-1": 131, "symmetry": "A′ (⊥ b)", "relative_intensity": 5, "raman_active": true, "kinetic_energy": "Ba 50%, O 42%"}, {"frequency_cm-1": 134, "symmetry": "A″ (∥ b)", "relative_intensity": 4, "raman_active": true, "kinetic_energy": "Ba 44%, O 36%, Mo 20%"}, {"frequency_cm-1": 145, "symmetry": "A″ (∥ b)", "relative_intensity": 0, "raman_active": true, "kinetic_energy": "O 43%, Mo 42%, Ba 15%"}, {"frequency_cm-1": 149, "symmetry": "A′ (⊥ b)", "relative_intensity": 7, "raman_active": true, "kinetic_energy": "O 79%, Ba 15%", "motion": "bends Mo₂O₉ groups"}, {"frequency_cm-1": 153, "symmetry": "A′ (⊥ b)", "relative_intensity": 18, "raman_active": true, "kinetic_energy": "O 52%, Ba 28%, Mo 20%"}, {"frequency_cm-1": 156, "symmetry": "A″ (∥ b)", "relative_intensity": 0, "raman_active": true, "kinetic_energy": "O 74%, Mo 15%", "motion": "bends Mo₂O₉ groups"}, {"frequency_cm-1": 165, "symmetry": "A′ (⊥ b)", "relative_intensity": 51, "raman_active": true, "kinetic_energy": "O 43%, Ba 41%, Mo 16%"}, {"frequency_cm-1": 165, "symmetry": "A″ (∥ b)", "relative_intensity": 0, "raman_active": true, "kinetic_energy": "O 50%, Mo 37%"}, {"frequency_cm-1": 172, "symmetry": "A′ (⊥ b)", "relative_intensity": 1, "raman_active": true, "kinetic_energy": "O 72%, Mo 23%", "motion": "bends Mo₂O₉ groups"}, {"frequency_cm-1": 172, "symmetry": "A″ (∥ b)", "relative_intensity": 4, "raman_active": true, "kinetic_energy": "O 85%", "motion": "bends Mo₂O₉ groups"}, {"frequency_cm-1": 179, "symmetry": "A″ (∥ b)", "relative_intensity": 7, "raman_active": true, "kinetic_energy": "O 93%"}, {"frequency_cm-1": 183, "symmetry": "A′ (⊥ b)", "relative_intensity": 12, "raman_active": true, "kinetic_energy": "O 90%"}, {"frequency_cm-1": 186, "symmetry": "A′ (⊥ b)", "relative_intensity": 0, "raman_active": true, "kinetic_energy": "O 88%", "motion": "bends Mo₂O₉ groups"}, {"frequency_cm-1": 191, "symmetry": "A″ (∥ b)", "relative_intensity": 7, "raman_active": true, "kinetic_energy": "O 83%", "motion": "bends Mo₂O₉ groups"}, {"frequency_cm-1": 220, "symmetry": "A′ (⊥ b)", "relative_intensity": 0, "raman_active": true, "kinetic_energy": "O 59%, Mo 39%", "motion": "bends Mo₂O₉ groups"}, {"frequency_cm-1": 223, "symmetry": "A″ (∥ b)", "relative_intensity": 6, "raman_active": true, "kinetic_energy": "O 57%, Mo 35%", "motion": "bends Mo₂O₉ groups"}, {"frequency_cm-1": 224, "symmetry": "A′ (⊥ b)", "relative_intensity": 3, "raman_active": true, "kinetic_energy": "O 72%, Mo 26%"}, {"frequency_cm-1": 229, "symmetry": "A″ (∥ b)", "relative_intensity": 5, "raman_active": true, "kinetic_energy": "O 81%", "motion": "bends Mo₂O₉ groups"}, {"frequency_cm-1": 236, "symmetry": "A″ (∥ b)", "relative_intensity": 8, "raman_active": true, "kinetic_energy": "O 76%, Mo 22%"}, {"frequency_cm-1": 237, "symmetry": "A′ (⊥ b)", "relative_intensity": 0, "raman_active": true, "kinetic_energy": "O 76%, Mo 21%", "motion": "bends Mo₂O₉ groups"}, {"frequency_cm-1": 252, "symmetry": "A″ (∥ b)", "relative_intensity": 2, "raman_active": true, "kinetic_energy": "O 70%, Mo 26%", "motion": "bends Mo₂O₉ groups"}, {"frequency_cm-1": 254, "symmetry": "A′ (⊥ b)", "relative_intensity": 8, "raman_active": true, "kinetic_energy": "O 84%", "motion": "bends Mo₂O₉ groups"}, {"frequency_cm-1": 278, "symmetry": "A′ (⊥ b)", "relative_intensity": 5, "raman_active": true, "kinetic_energy": "O 77%, Mo 21%", "motion": "bends Mo₂O₉ groups"}, {"frequency_cm-1": 279, "symmetry": "A″ (∥ b)", "relative_intensity": 9, "raman_active": true, "kinetic_energy": "O 84%", "motion": "bends Mo₂O₉ groups"}, {"frequency_cm-1": 290, "symmetry": "A′ (⊥ b)", "relative_intensity": 91, "raman_active": true, "kinetic_energy": "O 82%, Mo 16%", "motion": "bends Mo₂O₉ groups"}, {"frequency_cm-1": 301, "symmetry": "A″ (∥ b)", "relative_intensity": 2, "raman_active": true, "kinetic_energy": "O 85%", "motion": "bends Mo₂O₉ groups"}, {"frequency_cm-1": 309, "symmetry": "A′ (⊥ b)", "relative_intensity": 83, "raman_active": true, "kinetic_energy": "O 78%, Mo 21%", "motion": "bends Mo₂O₉ groups"}, {"frequency_cm-1": 325, "symmetry": "A″ (∥ b)", "relative_intensity": 0, "raman_active": true, "kinetic_energy": "O 94%", "motion": "bends Mo₂O₉ groups"}, {"frequency_cm-1": 329, "symmetry": "A′ (⊥ b)", "relative_intensity": 5, "raman_active": true, "kinetic_energy": "O 91%", "motion": "bends Mo₂O₉ groups"}, {"frequency_cm-1": 338, "symmetry": "A′ (⊥ b)", "relative_intensity": 17, "raman_active": true, "kinetic_energy": "O 96%"}, {"frequency_cm-1": 347, "symmetry": "A″ (∥ b)", "relative_intensity": 4, "raman_active": true, "kinetic_energy": "O 80%, Mo 19%", "motion": "bends Mo₂O₉ groups"}, {"frequency_cm-1": 349, "symmetry": "A′ (⊥ b)", "relative_intensity": 16, "raman_active": true, "kinetic_energy": "O 81%, Mo 18%", "motion": "bends Mo₂O₉ groups"}, {"frequency_cm-1": 353, "symmetry": "A″ (∥ b)", "relative_intensity": 2, "raman_active": true, "kinetic_energy": "O 89%", "motion": "bends Mo₂O₉ groups"}, {"frequency_cm-1": 359, "symmetry": "A″ (∥ b)", "relative_intensity": 1, "raman_active": true, "kinetic_energy": "O 83%, Mo 15%", "motion": "bends Mo₂O₉ groups"}, {"frequency_cm-1": 371, "symmetry": "A′ (⊥ b)", "relative_intensity": 0, "raman_active": true, "kinetic_energy": "O 88%", "motion": "bends Mo₂O₉ groups"}, {"frequency_cm-1": 375, "symmetry": "A′ (⊥ b)", "relative_intensity": 4, "raman_active": true, "kinetic_energy": "O 83%, Mo 16%", "motion": "bends Mo₂O₉ groups"}, {"frequency_cm-1": 378, "symmetry": "A″ (∥ b)", "relative_intensity": 7, "raman_active": true, "kinetic_energy": "O 85%", "motion": "bends Mo₂O₉ groups"}, {"frequency_cm-1": 397, "symmetry": "A′ (⊥ b)", "relative_intensity": 2, "raman_active": true, "kinetic_energy": "O 97%", "motion": "stretches Mo–O"}, {"frequency_cm-1": 397, "symmetry": "A″ (∥ b)", "relative_intensity": 0, "raman_active": true, "kinetic_energy": "O 96%", "motion": "stretches Mo–O"}, {"frequency_cm-1": 403, "symmetry": "A″ (∥ b)", "relative_intensity": 1, "raman_active": true, "kinetic_energy": "O 94%"}, {"frequency_cm-1": 420, "symmetry": "A′ (⊥ b)", "relative_intensity": 5, "raman_active": true, "kinetic_energy": "O 96%", "motion": "stretches Mo–O antisymmetrically"}, {"frequency_cm-1": 423, "symmetry": "A″ (∥ b)", "relative_intensity": 4, "raman_active": true, "kinetic_energy": "O 96%"}, {"frequency_cm-1": 438, "symmetry": "A″ (∥ b)", "relative_intensity": 8, "raman_active": true, "kinetic_energy": "O 95%", "motion": "stretches Mo–O"}, {"frequency_cm-1": 438, "symmetry": "A′ (⊥ b)", "relative_intensity": 17, "raman_active": true, "kinetic_energy": "O 95%", "motion": "stretches Mo–O"}, {"frequency_cm-1": 468, "symmetry": "A′ (⊥ b)", "relative_intensity": 17, "raman_active": true, "kinetic_energy": "O 88%", "motion": "stretches Mo–O"}, {"frequency_cm-1": 470, "symmetry": "A″ (∥ b)", "relative_intensity": 63, "raman_active": true, "kinetic_energy": "O 88%", "motion": "stretches Mo–O"}, {"frequency_cm-1": 521, "symmetry": "A′ (⊥ b)", "relative_intensity": 100, "raman_active": true, "kinetic_energy": "O 86%", "motion": "stretches Mo–O"}, {"frequency_cm-1": 545, "symmetry": "A″ (∥ b)", "relative_intensity": 50, "raman_active": true, "kinetic_energy": "O 86%", "motion": "stretches Mo–O antisymmetrically"}, {"frequency_cm-1": 546, "symmetry": "A′ (⊥ b)", "relative_intensity": 30, "raman_active": true, "kinetic_energy": "O 87%", "motion": "stretches Mo–O antisymmetrically"}, {"frequency_cm-1": 551, "symmetry": "A′ (⊥ b)", "relative_intensity": 1, "raman_active": true, "kinetic_energy": "O 89%", "motion": "stretches Mo–O symmetrically"}, {"frequency_cm-1": 552, "symmetry": "A″ (∥ b)", "relative_intensity": 3, "raman_active": true, "kinetic_energy": "O 89%", "motion": "stretches Mo–O"}, {"frequency_cm-1": 563, "symmetry": "A″ (∥ b)", "relative_intensity": 68, "raman_active": true, "kinetic_energy": "O 92%", "motion": "stretches Mo–O antisymmetrically"}, {"frequency_cm-1": 563, "symmetry": "A′ (⊥ b)", "relative_intensity": 41, "raman_active": true, "kinetic_energy": "O 92%", "motion": "stretches Mo–O antisymmetrically"}, {"frequency_cm-1": 579, "symmetry": "A″ (∥ b)", "relative_intensity": 12, "raman_active": true, "kinetic_energy": "O 92%", "motion": "stretches Mo–O"}, {"frequency_cm-1": 581, "symmetry": "A′ (⊥ b)", "relative_intensity": 51, "raman_active": true, "kinetic_energy": "O 93%", "motion": "stretches Mo–O antisymmetrically"}, {"frequency_cm-1": 588, "symmetry": "A″ (∥ b)", "relative_intensity": 7, "raman_active": true, "kinetic_energy": "O 88%", "motion": "stretches Mo–O"}, {"frequency_cm-1": 608, "symmetry": "A′ (⊥ b)", "relative_intensity": 83, "raman_active": true, "kinetic_energy": "O 87%", "motion": "stretches Mo–O antisymmetrically"}, {"frequency_cm-1": 610, "symmetry": "A″ (∥ b)", "relative_intensity": 27, "raman_active": true, "kinetic_energy": "O 86%", "motion": "stretches Mo–O antisymmetrically"}, {"frequency_cm-1": 729, "symmetry": "A′ (⊥ b)", "relative_intensity": 61, "raman_active": true, "kinetic_energy": "O 98%", "motion": "stretches Mo–O symmetrically"}, {"frequency_cm-1": 762, "symmetry": "A″ (∥ b)", "relative_intensity": 1, "raman_active": true, "kinetic_energy": "O 95%", "motion": "stretches Mo–O symmetrically"}, {"frequency_cm-1": 774, "symmetry": "A′ (⊥ b)", "relative_intensity": 4, "raman_active": true, "kinetic_energy": "O 95%", "motion": "stretches Mo–O symmetrically"}, {"frequency_cm-1": 776, "symmetry": "A″ (∥ b)", "relative_intensity": 0, "raman_active": true, "kinetic_energy": "O 95%", "motion": "stretches Mo–O symmetrically"}]}, "ground_state": {"method": "r²SCAN+U", "program": "dft", "energy_above_hull_meV_per_atom": 30, "magnetic_order": "antiferromagnetic"}, "notes_on_the_results": {"notes": ["HSE06 gave no electronic permittivity. One of its runs stopped before its end. So PBEsol stood in for HSE06, with a U of 4.38 eV on Mo. In our tests PBEsol+U's value was 8 to 34% above HSE06's in seven magnets, and 81% in one with a narrow gap, so it doesn't compare well with another crystal's in HSE06.", "The second strongest line, at 290 cm⁻¹, is 91% as strong as the strongest, so a small error could make them change places.", "The Born charges, as means over directions and each element's atoms, are 2.87 for Ba, 5.17 for Mo and −2.47 for O. A line's dipole needn't follow from the mean Born charges, since their principal values run from 1.95 to 3.94 for Ba and from −4.41 to −1.37 for O.", "The remaining notes are on the crystal's structure and ground state.", "A U works against bonds between atoms of Mo or W, and favours moments in their place. In this crystal, atoms of Mo or W have moments, and their polyhedra share edges or faces. Not all such neighbours really bond. But if these do, their moments, their couplings and the gap may be false, and a form with shorter bonds may be more stable. An oxide may also seem much more stable than it is: of 36 with such moments, the U lowered the energy above the hull in 28, and by over 100 meV per atom in 11."]}, "run_times": {"this_property": ["r²SCAN+U finite-difference Γ-point phonons with their ground state (68 atoms, 16 k-points, spin-polarised): 5.7 h on 16 vCPUs (Intel Xeon).", "r²SCAN+U single point with Berry-phase polarisation, 103 runs (68 atoms, 30 k-points, spin-polarised): 1.7 to 7.5 min each on 16 vCPUs, summing to 7.5 h.", "HSE06 single point (68 atoms, 6 k-points, spin-polarised): 77 min on 16 vCPUs (Intel Xeon).", "HSE06 DFPT permittivity and Born charges with their ground state, unfinished (68 atoms, 6 k-points, spin-polarised): 10 h on 32 vCPUs (Intel Xeon).", "PBEsol+U single point, 3 runs (68 atoms, spin-polarised): from 33 s (36 k-points) to 76 s (12 k-points) on 16 vCPUs, summing to 2.7 min.", "PBEsol+U search for the lowest filling of the orbitals (68 atoms, 4 k-points, spin-polarised, light settings): 5.1 min on 16 vCPUs (Intel Xeon).", "PBEsol+U single point with band energies, 2 runs (68 atoms, 36 k-points, spin-polarised): 77 s (bands at 16 k-points) and 2.3 min (bands at 37 k-points) on 16 vCPUs.", "PBEsol+U DFPT permittivity and Born charges with their ground state (68 atoms, 24 k-points, further k-points of its own for the field's response, spin-polarised): 7.0 min on 16 vCPUs (Intel Xeon).", "Together these used 559 vCPU-hours."]}}